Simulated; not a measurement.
{"formula": "GaSnSe3", "space_group": "Cmc2_1", "property": "Mössbauer parameters", "of": {"nucleus": "119Sn"}, "method": {"name": "r²SCAN+rVV10", "program": "dft", "known_error": "In our tests its isomer shifts missed 27 measured ones by 0.12 mm/s on average, and its splittings were typically a quarter off, and too large for tin(II)."}, "notes": ["The parameters are for atoms at rest. Velocities are for the γ ray of 23.87 keV. The splitting has the sign of eQVzz, for the excited level's tabulated quadrupole moment Q of −132 mb (Stone, IAEA, INDC(NDS)-0833, 2021).", "The isomer shift is against CaSnO₃ or SnO₂, from the density at the nucleus by a straight line that is fitted to the measured shifts of 27 sites. How well it ranks similar crystals hasn't been tested.", "Spin–orbit coupling is left out, which can move the gradients at and beside Sn. In our tests it moved some heavy elements' by next to nothing, and Bi's in Bi₂Se₃ by over half."], "structure": {"cell": {"a": 3.882, "b": 20.573, "c": 6.619}, "sites": [["Ga", "4a", 0, 0.1198, 0], ["Sn", "4a", 0, 0.3365, 0.0608], ["Se", "4a", 0, 0.0956, 0.352], ["Se", "4a", 0, 0.2239, 0.8227], ["Se", "4a", 0, 0.4362, 0.3524]], "relaxed_in": "r²SCAN+rVV10", "starting_structure": "a calculated one from the Alexandria database"}, "values": {"sites": {"Sn": {"isomer_shift_mm_per_s": 2.72, "quadrupole_splitting_mm_per_s": -0.14, "Vzz_1e21_V_per_m2": 1.63, "asymmetry": 0.07, "Vzz_axis": "at 75° to its shortest bond (to Se)"}}}, "ground_state": {"method": "r²SCAN+rVV10", "program": "dft", "energy_above_hull_meV_per_atom": 66, "magnetic_order": "none"}, "notes_on_the_results": {"notes": ["By Löwdin's projections, Sn's valence shell holds 1.59 s and 1.90 p electrons, of which the p orbital along the axis of Vzz holds 0.62 electrons, and the two across it 0.64 each on average. These counts move charge from anions to cations, so they compare only between sites with like neighbours, and to about 0.03 electron. In our tests an imbalance of under 0.2 electron followed the gradient poorly. In a few test crystals an s electron was worth about +3.6 mm/s of shift, and a p electron −0.4."]}, "run_times": {"this_property": ["r²SCAN+rVV10 single point with electric field gradients, 2 runs (10 atoms): 39 s (864 k-points) and 60 s (1,620 k-points) on 16 vCPUs (AMD EPYC).", "r²SCAN+rVV10 single point (10 atoms, 360 k-points): 24 s on 16 vCPUs (AMD EPYC).", "Together these used 33 vCPU-minutes."]}}